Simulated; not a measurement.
{"formula": "Sc2Rh2Zn15", "space_group": "R-3m", "property": "Bader charges", "method": {"name": "r²SCAN, with Bader's analysis of the density", "program": "our DFT code", "known_error": "In our tests on over 100 crystals, our DFT code's and VASP's mean charges of an element differed by 0.01 e in the median, and by about 0.3 e at most, in perchlorates, where our DFT code's match a calculation with all the electrons."}, "notes": ["Sites are numbered by element in the order of the structure's list, and are given only where an element's atoms differ by 0.05 e or more.", "A Bader charge is not an oxidation state: in a salt it's usually smaller, and in an alloy it also counts how the atoms share the space.", "Our own script averages the atoms' charges, and gives any maximum of the density on a bond between two like atoms of a non-metal or metalloid to those atoms.", "Electrons between the atoms, as in an electride, count as an atom's unless the density has a maximum there."], "values": {"mean_charges_e": {"Sc": 1.58, "Rh": -0.79, "Zn": -0.11}, "charges_of_unlike_sites_e": {"Zn1": -0.02, "Zn2": -0.12, "Zn3": -0.13}, "mean_basin_volumes_Å3": {"Sc": 12.6, "Rh": 18.5, "Zn": 14.7}}, "structure": {"cell": {"a": 8.8, "c": 12.636}, "sites": [["Sc", "6c", 0, 0, 0.3227], ["Rh", "6c", 0, 0, 0.112], ["Zn", "9d", 0.5, 0, 0.5], ["Zn", "18f", 0.2871, 0, 0], ["Zn", "18h", 0.1632, 0.8368, 0.4811]], "relaxed_in": "r²SCAN", "starting_structure": "a calculated one from the Alexandria database"}, "ground_state": {"method": "r²SCAN", "program": "our DFT code", "energy_above_hull_meV_per_atom": 74, "magnetic_order": "none"}, "run_times": {"this_property": ["Our DFT code, r²SCAN single point with Bader charges (19 atoms, 400 k-points): 26 s on 16 vCPUs (Intel Xeon)."]}}